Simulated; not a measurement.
{"formula": "Zr2Ti2In", "space_group": "I4/mmm", "property": "orbital make-up of the electronic states", "method": {"name": "r²SCAN, with Löwdin's projections of the states", "program": "our DFT code", "known_error": "In our tests on 61 crystals, our DFT code and VASP agreed within 0.05 eV on a centre and 1 point on a share nine times in ten, but another choice of orbitals often changes a share by 10 to 60% of itself, and typically moves a centre by 0.1 eV, or by 0.3 for an early metal's d and 0.7 for a metal's p."}, "notes": ["Our DFT code projects the states on free atoms' orbitals, made orthogonal by Löwdin's method, and our own script averages over energy, so counts and shares are approximate.", "A shell's centre is the mean energy of the middle 80% of its filled states, over all its element's atoms, and its marks are the means around their 10% and 90% points. Its count includes its share of the bonds, so a formally empty shell has one too.", "Energies are from the Fermi level, and states are counted down to −17 eV. A shell may have gaps between its marks, so its centre is a mean and needn't be a level. Weight in a distant band can pull a mark far out, and the centre too.", "Densities of states are of both spins, and are converged to about 5%, except beside narrow peaks and in dips. Those at the Fermi level are averaged over about 0.1 eV, so beside a steep edge they take in its tail.", "The rest of the states lies in shells that aren't named, such as most elements' outer s, or in no orbital, as between the atoms. Most metals' empty p shells aren't projected on, so their neighbours' counts and shares take in part of that weight.", "These states are calculated without spin–orbit coupling, which would split In 5p."], "structure": {"cell": {"a": 3.049, "c": 22.048}, "sites": [["Zr", "4e", 0, 0, 0.3913], ["Ti", "4e", 0, 0, 0.2067], ["In", "2a", 0, 0, 0]], "relaxed_in": "r²SCAN", "starting_structure": "a calculated one from the Alexandria database"}, "values": {"filled_shells": {"Zr 4d": {"electrons_per_atom": 3.2, "centre_eV": -1.42, "lower_mark_eV": -3.3, "upper_mark_eV": -0.3}, "Ti 3d": {"electrons_per_atom": 2.8, "centre_eV": -1.14, "lower_mark_eV": -2.3, "upper_mark_eV": -0.2}, "In 5s": {"electrons_per_atom": 1.1, "centre_eV": -6.08, "lower_mark_eV": -8.5, "upper_mark_eV": -2.6}, "In 5p": {"electrons_per_atom": 2.3, "centre_eV": -2.85, "lower_mark_eV": -6.7, "upper_mark_eV": -0.7}}, "states_at_the_fermi_level_per_eV_per_atom": 1.06, "mean_states_per_eV_per_atom_in_ranges_from_the_fermi_level": {"−1.5 to 0 eV": 1.21, "−0.3 to 0 eV": 1.25, "0 to 0.3 eV": 1.02, "0 to 1.5 eV": 1.18}, "shares_at_the_fermi_level_percent": {"Ti 3d": 42, "Zr 4d": 37, "In 5p": 6, "In 5s": 2, "the rest": 14}, "states_at_the_fermi_level_per_eV_per_atom_of_its_element": {"Zr 4d": 0.98, "Ti 3d": 1.11, "In 5s": 0.083, "In 5p": 0.3}}, "ground_state": {"method": "r²SCAN", "program": "our DFT code", "energy_above_hull_meV_per_atom": 87, "magnetic_order": "none"}, "notes_on_the_results": {"notes": ["Within 1.5 eV of the Fermi level the density of states, per eV and atom and averaged over about 0.1 eV, is highest (2.35) at +1.05 eV. It stays above half of that from +0.83 to +1.23 eV. Within 1.5 eV of the Fermi level it is lowest (0.70) at +0.65 eV."]}, "run_times": {"this_property": ["Our DFT code, r²SCAN single point with density of states (5 atoms, 12×12×12 k-mesh, 22×22×22 k-mesh for the density of states): 22 s on 16 vCPUs (AMD EPYC)."]}}